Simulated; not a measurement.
{"formula": "Rh6ZnP4", "space_group": "P-6m2", "property": "Bader charges", "method": {"name": "r²SCAN, with Bader's analysis of the density", "program": "our DFT code", "known_error": "In our tests on over 100 crystals, our DFT code's and VASP's mean charges of an element differed by 0.01 e in the median, and by about 0.3 e at most, in perchlorates, where our DFT code's match a calculation with all the electrons."}, "notes": ["Sites are numbered by element in the order of the structure's list, and are given only where an element's atoms differ by 0.05 e or more.", "A Bader charge is not an oxidation state: in a salt it's usually smaller, and in an alloy it also counts how the atoms share the space.", "Our own script averages the atoms' charges, and gives any maximum of the density on a bond between two like atoms of a non-metal or metalloid to those atoms.", "Electrons between the atoms, as in an electride, count as an atom's unless the density has a maximum there."], "structure": {"cell": {"a": 7.127, "c": 3.395}, "sites": [["Rh", "3j", 0.5328, 0.4672, 0], ["Rh", "3k", 0.1779, 0.8221, 0.5], ["Zn", "1a", 0, 0, 0], ["P", "1c", "1/3", "2/3", 0], ["P", "3k", 0.8102, 0.1898, 0.5]], "relaxed_in": "r²SCAN", "starting_structure": "a calculated one from the Alexandria database"}, "values": {"mean_charges_e": {"Rh": -0.08, "Zn": 0.64, "P": -0.04}, "charges_of_unlike_sites_e": {"Rh1": 0.01, "Rh2": -0.16, "P1": -0.14, "P2": -0.01}, "mean_basin_volumes_Å3": {"Rh": 14.4, "Zn": 12.0, "P": 12.7}}, "ground_state": {"method": "r²SCAN", "program": "our DFT code", "energy_above_hull_meV_per_atom": 73, "magnetic_order": "none"}, "run_times": {"this_property": ["Our DFT code, r²SCAN single point with Bader charges (11 atoms, 735 k-points): 37 s on 4 vCPUs (AMD EPYC)."]}}